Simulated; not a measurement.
{"formula": "GaMo4Se8", "space_group": "F-43m", "property": "orbital make-up of the electronic states", "method": {"name": "r²SCAN, with Löwdin's projections of the states", "program": "our DFT code", "known_error": "In our tests on 61 crystals, our DFT code and VASP agreed within 0.05 eV on a centre and 1 point on a share nine times in ten, but another choice of orbitals often changes a share by 10 to 60% of itself, and typically moves a centre by 0.1 eV, or by 0.3 for an early metal's d and 0.7 for a metal's p."}, "notes": ["Our DFT code projects the states on free atoms' orbitals, made orthogonal by Löwdin's method, and our own script averages over energy, so counts and shares are approximate.", "A shell's centre is the mean energy of the middle 80% of its filled states, over all its element's atoms, and its marks are the means around their 10% and 90% points. Its count includes its share of the bonds, so a formally empty shell has one too.", "Energies are from the valence-band top, and states are counted down to −17 eV. A shell may have gaps between its marks, so its centre is a mean and needn't be a level. Weight in a distant band can pull a mark far out, and the centre too.", "The shares of the highest filled and the lowest empty state are means over any states that are degenerate with them. Those within 0.3 eV can differ, since a flatter band nearby can outweigh that state.", "The rest of the states lies in shells that aren't named, such as most elements' outer s, or in no orbital, as between the atoms. Most metals' empty p shells aren't projected on, so their neighbours' counts and shares take in part of that weight.", "These states are calculated without spin–orbit coupling, which would split Se 4p.", "The remaining notes are on the crystal's structure and ground state.", "r²SCAN can choose the wrong magnetic order, or give one to a crystal that really has none."], "caution": "The crystal's structure or ground state is in some doubt; see the notes after the results.", "structure": {"cell": {"a": 10.252}, "sites": [["Ga", "4a", 0, 0, 0], ["Mo", "16e", 0.4007, 0.4007, 0.4007], ["Se", "16e", 0.1361, 0.1361, 0.1361], ["Se", "16e", 0.6352, 0.6352, 0.6352]], "relaxed_in": "r²SCAN", "starting_structure": "a measured one from the Crystallography Open Database"}, "values": {"filled_shells": {"Ga 4s": {"electrons_per_atom": 1.1, "centre_eV": -7.66, "lower_mark_eV": -13.8, "upper_mark_eV": -3.7}, "Ga 4p": {"electrons_per_atom": 1.7, "centre_eV": null, "lower_mark_eV": null, "upper_mark_eV": -1.5}, "Mo 4d": {"electrons_per_atom": 5.2, "centre_eV": -2.42, "lower_mark_eV": -6.5, "upper_mark_eV": -0.2}, "Se 4p": {"electrons_per_atom": 4.3, "centre_eV": -3.32, "lower_mark_eV": -5.5, "upper_mark_eV": -1.4}}, "shares_within_0.3_eV_of_the_valence_band_top_percent": {"Mo 4d": 80, "Se 4p": 15, "Ga 4p": 1, "the rest": 4}, "shares_within_0.3_eV_of_the_conduction_band_bottom_percent": {"Mo 4d": 82, "Se 4p": 13, "Ga 4p": 1, "the rest": 4}, "shares_of_the_highest_filled_state_percent": {"Mo 4d": 80, "Se 4p": 17, "the rest": 2}, "shares_of_the_lowest_empty_state_percent": {"Mo 4d": 78, "Se 4p": 12, "Ga 4p": 5, "the rest": 5}, "other_spins_edge_below_the_valence_band_top_eV": 0.08, "other_spins_edge_above_the_conduction_band_bottom_eV": 0.75, "top_and_bottom_have_opposite_spins": false}, "ground_state": {"method": "r²SCAN", "program": "our DFT code", "energy_above_hull_meV_per_atom": 13, "magnetic_order": "ferromagnetic", "kind_of_order_is_decided_in_this_method": false}, "notes_on_the_results": {"notes": ["Part of Ga 4p lies far down, among the s bands, which pull its lower mark down to −13.5 eV, and can pull its centre too, which comes out at −6.24 eV, so neither is given as a value.", "The remaining notes are on the crystal's structure and ground state.", "The magnetic order is undecided, since the lowest states are too close to rank with confidence.", "A distortion to a lower symmetry strains the crystal by up to 1.2% and shifts atoms by up to 0.06 Å, which is averaged out in the structure that is given.", "In r²SCAN, a gap as narrow as this crystal's is often half the real one, or less."]}, "run_times": {"this_property": ["Our DFT code, r²SCAN single point with density of states (13 atoms, 5×5×5 k-mesh, 10×10×10 k-mesh for the density of states, spin-polarised): 51 min on 4 vCPUs (Intel Xeon)."]}}